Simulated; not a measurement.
{"subject": "Diffusion of one Nb adatom on monolayer 1T-SnS₂", "series": ["Adatoms on monolayer 1T-SnS₂, in which the adatom changes", "Nb adatoms on free-standing monolayers, in which the monolayer changes"], "substrate": "The cell has Sn₁₆S₃₂ and one adatom, in 14.62 × 14.62 Å at 60°, and is 18.4 Å high. The sheet is free-standing, with no atom held, and its unstrained r²SCAN+rVV10 lattice constant is 3.655 Å. The clean slab was relaxed in each semilocal method, also from one random shake, which found nothing lower by over 0.02 eV.", "method": {"r²SCAN+rVV10": "Plane-wave PAW in the DFT code, with a cutoff of 450 eV (the middle of a smooth one), 2 × 2 k-points centred on Γ, Gaussian smearing of 0.01 eV extrapolated to zero, and a dipole correction. Spin is collinear, with a free moment. Each site and saddle is converged to 0.03 eV/Å on DFT's own forces, and each saddle's DFT curvature along its path is negative or nearly zero, unless a doubt says otherwise. Forces had an SCF tolerance of 1e-6 eV an atom, which is looser than the default. Each energy had the default, and the program's search for lower electronic states.", "rev-vdW-DF2": "Converged in the same way at its own lattice constant (+0.8%), with a cutoff of 420 eV. r²SCAN+rVV10's points didn't give its barriers, so it had a search of its own, from those paths.", "PBEsol": "Converged in the same way at its own lattice constant (-0.3%), with a cutoff of 420 eV. r²SCAN+rVV10's points didn't give its barriers, so it had a search of its own, from those paths.", "HSE06+D3(BJ)": "Single points on r²SCAN+rVV10's structures, at 420 eV, with the search for lower electronic states. D3 has its published weights, under which its coefficients can jump along a path, so the barriers are HSE06's without it. Only each route's highest saddle was repeated.", "search": "The learned potential PET-MAD-S v1.6.0 and then PET-OMat-S v1.0.0, corrected to this case's 34 r²SCAN+rVV10 points, proposed the structures. From 8 unlike places it found 3 sites and traced 2 paths between sites. Exchange with the surface's atoms isn't covered. Every energy here is DFT's, but which sites a saddle joins, and the stability of each point in other directions, rest on that corrected potential.", "left_out": "The energies have no zero-point or thermal part, and no spin–orbit coupling. The cell is neutral, and the surface has no defects but those named."}, "known_errors": ["Against 87 measured barriers on flat faces, mostly of metals, r²SCAN+rVV10's median error is 26% (0.08 eV), more often too high than too low, which misses our mark of 20%. Between cases that share an adatom or a substrate and differ by over 0.1 eV, it has the right order in 169 of 186 pairs, with a mean error of 47% of the mean difference. The measurements have errors too, and those of different laboratories sometimes differ severalfold. Only 9 of them aren't on metals (Ge(001), Si(001), TiO2(110), graphene), and there the median error is 31% (0.09 eV), or 26% in PBEsol.", "Against 26 measured adsorption energies of metal atoms, nearly all on metals, r²SCAN+rVV10's median error is 26% (0.53 eV; always guessing the measured median gives 15%), and it binds too strongly in 21. That misses our mark of 10%.", "A harder search from other starts, begun on another potential, was made for 10 random cases of this sort. It changed 1 of 8 barriers by over 0.03 eV (+0.03 eV), and 1 more had a value in only one of the searches. Rearranged structures are only met by chance, and it met one over 0.1 eV below the usual search's lowest in none of those cases. In one its lowest site was 0.4 eV (15%) higher.", "In 5 random cases on sheets, a wider cell changed barriers by a mean of 0.01 eV (2% of their mean size) and at most 0.02 eV, and adsorption energies by a mean of 0.03 eV (1% of their mean size) and at most 0.08 eV. In 1 case the larger cell gave no barrier."], "meanings": "An adsorption energy is from the clean slab and the free atom, and is negative where the atom binds. A barrier for hopping is the highest saddle on the lowest route that was found from the adatom's lowest site to a copy of it, less that site's energy. A structure counts as rearranged, and not as a site, if an atom of the slab has left its place, or if the adatom lies over 2 Å below where it would touch the slab from above (by covalent radii).", "doubts": ["Some of these results are doubtful; see the notes after them."], "energies_eV": {"barrier for hopping, in the easiest direction": {"r²SCAN+rVV10": 1.145, "rev-vdW-DF2": 0.811, "PBEsol": 1.045, "HSE06": 1.147}, "adsorption energy": {"r²SCAN+rVV10": -5.765, "rev-vdW-DF2": -6.725, "PBEsol": -6.857, "HSE06+D3(BJ)": -5.889}}, "agreement_between_methods": ["The barrier for hopping spans 0.336 eV among these 4 methods, or 32% of their mean size.", "The adsorption energy spans 1.092 eV among these 4 methods, or 17% of their mean size.", "They agree on the sign of each energy that more than one of them gives."], "rates_per_second": {"about": "At 25, 100, 250 and 400 °C, for crossing one copy of that saddle from the site that its barrier counts from, by transition-state theory with no tunnelling or recrossing. Every method takes r²SCAN+rVV10's prefactors, which treat the adatom alone, on a held slab, as a quantum harmonic oscillator. The prefactors haven't been checked against measurements, and an error of 0.1 eV in a barrier changes a rate 49-fold at 25 °C and 5.6-fold at 400 °C.", "hopping, in the easiest direction": {"prefactor": "7.9e12, 7.8e12, 7.6e12, 7.6e12 (from vibrations of 7.0, 7.1 and 7.1 THz at the site, and 6.2 and 7.6 THz across the saddle)", "r²SCAN+rVV10": "3.5e-7, 2.7e-3, 7.1e1, 2.0e4", "rev-vdW-DF2": "1.6e-1, 8.7e1, 1.2e5, 6.4e6", "PBEsol": "1.7e-5, 6.0e-2, 6.5e2, 1.1e5", "HSE06": "3.2e-7, 2.5e-3, 6.8e1, 2.0e4", "fastest_over_slowest": "4.8e5, 3.5e4, 1.7e3, 3.3e2"}}, "routes_in_r²SCAN+rVV10": {"barrier for hopping, in the easiest direction": "Routes of this height span the whole plane. On the corrected potential one of them has 2 moves, of 2.2 and 2.2 Å, and advances by (-1.8, -3.2) Å."}, "sites_and_saddles_in_r²SCAN+rVV10": {"lowest site": {"place": "the site above a chalcogen of the lower plane", "nearest_neighbours_A": "3 S at 2.34, 3 Sn at 2.82", "height_over_the_clean_slab's_outermost_atom_A": -0.06, "most_displaced_atom_of_the_slab": "S, by 0.68 Å", "adatom's_Bader_charge_e": 1.48, "adatom's_Hirshfeld_moment_muB": 0.33, "cell's_moment_muB": 1.0, "highest_filled_and_lowest_empty_level_at_the_sampled_k_points_from_the_vacuum_eV": {"r²SCAN+rVV10": [-6.37, -5.53], "HSE06+D3(BJ)": [-6.59, -5.29]}, "atoms_around_the_adatom_A": "Nb 0.00 0.00 0.00; S 0.00 2.30 0.44; S 1.99 -1.15 0.44; S -1.99 -1.15 0.44; Sn 0.00 -2.12 -1.86; Sn -1.83 1.06 -1.86; Sn 1.84 1.06 -1.86; S 0.01 0.00 -3.55; S -3.59 2.08 -0.07; S 0.00 -4.15 -0.07; S 3.59 2.08 -0.07"}, "saddle of the hop": {"energy_over_the_lowest_site_eV": 1.145, "nearest_neighbours_A": "1 S at 2.28, 1 S at 2.43, 1 Sn at 2.69, 1 S at 2.73, 1 Sn at 2.92", "height_over_the_clean_slab's_outermost_atom_A": 0.01, "most_displaced_atom_of_the_slab": "Sn, by 1.09 Å, with its neighbours 1 S at 2.46, 2 S at 2.48, 1 Nb at 2.69 Å", "adatom's_Bader_charge_e": 1.43, "adatom's_Hirshfeld_moment_muB": 0.75, "cell's_moment_muB": 1.0, "highest_filled_and_lowest_empty_level_at_the_sampled_k_points_from_the_vacuum_eV": {"r²SCAN+rVV10": [-5.53, -5.15], "HSE06+D3(BJ)": [-5.85, -4.95]}, "adatom's_rough_share_of_the_motion_along_the_path": 0.61, "atoms_around_the_adatom_A": "Nb 0.00 0.00 0.00; S 1.26 -1.74 0.77; S -1.31 2.05 0.02; Sn 0.57 0.66 -2.54; S 2.22 1.59 -0.03; Sn -0.96 -2.26 -1.59; S -2.79 -1.02 0.04; Sn -2.99 0.84 -1.67; Sn 2.63 -2.50 -1.30; S -1.50 -0.17 -3.57; S 2.70 -0.48 -3.08"}, "other site 1": {"energy_over_the_lowest_site_eV": 0.256, "place": "the site above Sn", "nearest_neighbours_A": "3 S at 2.38, 1 Sn at 2.67", "height_over_the_clean_slab's_outermost_atom_A": 0.61, "most_displaced_atom_of_the_slab": "Sn, by 0.60 Å", "adatom's_Bader_charge_e": 1.37, "adatom's_Hirshfeld_moment_muB": 1.35, "cell's_moment_muB": 2.0, "atoms_around_the_adatom_A": "Nb 0.00 0.00 0.00; S 0.00 -2.35 -0.40; S 2.03 1.17 -0.40; S -2.03 1.18 -0.40; Sn 0.00 0.00 -2.67; Sn -1.86 -3.21 -2.07; Sn 1.86 -3.21 -2.07; Sn -3.71 0.00 -2.07; Sn 1.85 3.21 -2.06; Sn 3.71 0.00 -2.07; Sn -1.85 3.22 -2.07; S -3.65 -2.10 -0.60; S 3.65 -2.10 -0.60; S 0.00 4.21 -0.60; S -1.94 -1.12 -3.65; S 1.94 -1.12 -3.65; S 0.00 2.25 -3.65"}}, "in_the_other_searches": {"rev-vdW-DF2": {"lowest site": {"nearest_neighbours_A": "3 S at 2.34, 2 Sn at 2.84, 1 Sn at 2.85", "size_of_the_adatom's_moment_muB": 0.29}, "saddle of the easiest hop": {"nearest_neighbours_A": "1 S at 2.16, 1 S at 2.47, 1 S at 2.48, 1 Sn at 2.91", "size_of_the_adatom's_moment_muB": 0.14}}, "PBEsol": {"lowest site": {"place": "the site above a chalcogen of the lower plane", "nearest_neighbours_A": "3 S at 2.33, 3 Sn at 2.81", "size_of_the_adatom's_moment_muB": 0.32}, "saddle of the easiest hop": {"nearest_neighbours_A": "1 S at 2.24, 1 S at 2.41, 1 S at 2.60, 1 Sn at 2.70, 1 Sn at 2.89", "size_of_the_adatom's_moment_muB": 0.2}}}, "clean_surface": {"band_edges_on_a_Γ_centred_3x3_mesh_from_the_vacuum_eV": {"r²SCAN+rVV10": [-7.12, -5.16], "HSE06+D3(BJ)": [-7.41, -4.94]}, "the_same_at_the_k_points_of_the_adatom's_runs,_which_can_miss_the_edges": {"r²SCAN+rVV10": [-7.12, -5.16], "HSE06+D3(BJ)": [-7.41, -4.94]}}, "free_atom": {"moment_muB": {"r²SCAN+rVV10": 5.0, "rev-vdW-DF2": 5.0, "PBEsol": 5.0, "HSE06+D3(BJ)": 5.0}, "has_fractional_occupations_in": ["rev-vdW-DF2", "PBEsol"]}, "notes_on_the_results": {"doubts": ["The separate search in rev-vdW-DF2 gave a lower barrier for hopping in the easiest direction. Its saddle isn't quite r²SCAN+rVV10's, so the difference may be a missed path's, and not the functional's.", "In r²SCAN+rVV10 the other site 1 has partly filled or nearly touching levels, so the energy and moment there may depend on the cell and the k-mesh, and no polaron was sought."]}, "run_times": ["r²SCAN+rVV10 scan of a sheet's lattice constant in the DFT code (3 atoms): 14 s on 8 vCPUs (AMD EPYC).", "r²SCAN+rVV10 relaxation of a clean slab (48 atoms): 58 s on 16 vCPUs (AMD EPYC).", "search for sites and paths on the learned potential PET-MAD-S v1.6.0 (49 atoms): 132 s on 8 vCPUs (AMD EPYC).", "r²SCAN+rVV10 single points that steer the search in the DFT code, 7 runs (49 atoms): 11 to 30 s each on one H100.", "search for sites and paths on the learned potential PET-OMat-S v1.0.0, corrected to the DFT points so far, 10 runs (49 atoms): 69 to 1,471 s each on 8 vCPUs (AMD EPYC, Intel Xeon).", "r²SCAN+rVV10 points that settle a minimum, and its search for lower states, in the DFT code, 3 runs (49 atoms): 27 to 55 s each on one H100.", "r²SCAN+rVV10 points that settle a saddle, and its search for lower states, in the DFT code (49 atoms): 43 s on one H100.", "r²SCAN+rVV10 single point of a clean slab, with the search for lower states, in the DFT code (48 atoms): 44 s on 16 vCPUs (AMD EPYC).", "r²SCAN+rVV10 states of a free atom in the DFT code (1 atoms): 89 s on 8 vCPUs (AMD EPYC).", "r²SCAN+rVV10 single point of a clean slab, for its band edges, in the DFT code (48 atoms): 8 s on one H200.", "r²SCAN+rVV10 single points for the adatom's vibrations in the DFT code, 2 runs (49 atoms): 20 to 21 s each on one H100.", "rev-vdW-DF2 scan of a sheet's lattice constant in the DFT code (3 atoms): 21 s on 8 vCPUs (AMD EPYC).", "rev-vdW-DF2 relaxation of a clean slab, 2 runs (48 atoms): 14 to 67 s each on 16 vCPUs (AMD EPYC).", "rev-vdW-DF2 single point of a clean slab, with the search for lower states, in the DFT code (48 atoms): 38 s on 16 vCPUs (AMD EPYC).", "rev-vdW-DF2 states of a free atom in the DFT code (1 atoms): 267 s on 8 vCPUs (AMD EPYC).", "rev-vdW-DF2 points that settle a minimum, and its search for lower states, in the DFT code, 3 runs (49 atoms): 25 to 36 s each on one H100.", "rev-vdW-DF2 points that settle a saddle, and its search for lower states, in the DFT code, 3 runs (49 atoms): 28 to 56 s each on one H100.", "rev-vdW-DF2 single points that steer the search in the DFT code, 4 runs (49 atoms): 12 to 16 s each on one H100.", "PBEsol scan of a sheet's lattice constant in the DFT code (3 atoms): 15 s on 8 vCPUs (AMD EPYC).", "PBEsol relaxation of a clean slab, 2 runs (48 atoms): 8 to 37 s each on 16 vCPUs (AMD EPYC).", "PBEsol single point of a clean slab, with the search for lower states, in the DFT code (48 atoms): 32 s on 16 vCPUs (AMD EPYC).", "PBEsol states of a free atom in the DFT code (1 atoms): 28 s on 8 vCPUs (AMD EPYC).", "PBEsol points that settle a minimum, and its search for lower states, in the DFT code, 2 runs (49 atoms): 22 to 28 s each on one H100.", "PBEsol points that settle a saddle, and its search for lower states, in the DFT code, 2 runs (49 atoms): 32 to 34 s each on one H100.", "PBEsol single points that steer the search in the DFT code, 2 runs (49 atoms): 13 to 14 s each on one H100.", "HSE06+D3(BJ) single point of a clean slab, with the search for lower states, in the DFT code (48 atoms): 22 s on one H200.", "HSE06+D3(BJ) states of a free atom in the DFT code (1 atoms): 329 s on 8 vCPUs (AMD EPYC 9755).", "HSE06+D3(BJ) single point of a clean slab, for its band edges, in the DFT code (48 atoms): 8 s on one H200.", "HSE06+D3(BJ) single points, with the search for lower states, in the DFT code (49 atoms): 43 s on one H100."]}